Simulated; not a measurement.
{"formula": "Bi2O2Se", "space_group": "C2/c", "property": "Bader charges", "method": {"name": "r²SCAN+rVV10, with Bader's analysis of the density", "program": "our DFT code", "known_error": "In our tests on over 100 crystals, our DFT code's and VASP's mean charges of an element differed by 0.01 e in the median, and by about 0.3 e at most, in perchlorates, where our DFT code's match a calculation with all the electrons."}, "notes": ["A Bader charge is not an oxidation state: in a salt it's usually smaller, and in an alloy it also counts how the atoms share the space.", "Our own script averages the atoms' charges, and gives any maximum of the density on a bond between two like atoms of a non-metal or metalloid to those atoms.", "The values leave out spin–orbit coupling.", "The remaining notes are on the crystal's structure and ground state.", "Without spin–orbit coupling, the gap in r²SCAN+rVV10 of a compound of Pb, Bi or Po can be far wider than the real one, as it is in PbTe and Bi₂Te₃.", "With spin–orbit coupling a gap in r²SCAN+rVV10 is usually too narrow, so it needn't be nearer the real one than the gap without."], "caution": "The crystal's structure or ground state is in some doubt; see the notes after the results.", "structure": {"cell": {"a": 9.985, "b": 6.789, "c": 6.963, "beta": 123.51}, "sites": [["Bi", "8f", 0.1355, 0.1845, 0.1679], ["O", "8f", 0.1146, 0.0965, 0.4808], ["Se", "4e", 0, 0.576, 0.25]], "relaxed_in": "r²SCAN+rVV10", "starting_structure": "a calculated one from the Alexandria database"}, "values": {"mean_charges_e": {"Bi": 1.7, "O": -1.24, "Se": -0.91}, "mean_basin_volumes_Å3": {"Bi": 20.4, "O": 13.7, "Se": 30.2}}, "ground_state": {"method": "r²SCAN+rVV10", "program": "our DFT code", "energy_above_hull_meV_per_atom": 127, "magnetic_order": "none"}, "notes_on_the_results": {"notes": ["The remaining notes are on the crystal's structure and ground state.", "The crystal lies 127 meV per atom above another structure of this formula, one from the Materials Project in space group I4/mmm."]}, "run_times": {"this_property": ["Our DFT code, r²SCAN+rVV10 single point with Bader charges (10 atoms, 6×6×6 k-mesh): 6 s on 16 vCPUs (AMD EPYC)."]}}